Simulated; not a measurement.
{"material": "amorphous Ge₂₅Ga₂₀As₆Se₄₉", "nominal_atomic_percent": {"As": 6.0, "Ga": 20.0, "Ge": 25.0, "Se": 49.0}, "how_its_cells_were_made": "A learned potential (a NEP) cooled 6 melts of about 100 atoms (starting temperature 1200 K) at 0.7 K/ps, under 0.3 GPa, and another, PET-MAD, annealed them. VASP, in r²SCAN+rVV10 without spin, then relaxed each glass's atoms and volume at 0 K. The melts were cooled under a load, which was chosen to bring six trial glasses near their measured densities. So fast a quench leaves more disorder than a real glass has, and the composition may really crystallise or unmix.", "cell": "Number 2 of 6. One cell's values scatter about the glass's.", "atoms_in_the_cell": {"As": 6, "Ga": 20, "Ge": 25, "Se": 49}, "structure": {"method": "A learned potential's quench, last relaxed in r²SCAN+rVV10 by our DFT code.", "cubic_cell_side_angstrom": 13.78, "positions_angstrom": {"As": [[10.96, 10.55, 1.0], [10.3, 13.55, 5.36], [12.92, 2.55, 3.68], [3.08, 10.18, 8.17], [6.71, 4.9, 6.16], [7.91, 9.19, 2.48]], "Ga": [[5.7, 6.77, 7.72], [11.5, 3.54, 7.78], [6.85, 2.85, 9.36], [0.47, 1.79, 9.88], [6.45, 0.61, 11.86], [1.38, 13.55, 2.72], [5.64, 6.88, 13.4], [1.94, 4.48, 12.49], [2.78, 3.32, 2.01], [11.93, 4.16, 11.77], [0.24, 5.58, 9.31], [13.75, 1.86, 0.06], [3.03, 5.29, 7.25], [9.83, 9.69, 6.52], [11.66, 11.11, 9.51], [4.15, 13.56, 9.78], [2.65, 9.84, 0.68], [8.06, 3.99, 11.88], [6.82, 3.57, 1.74], [11.77, 13.65, 7.49]], "Ge": [[2.56, 9.78, 3.87], [4.41, 12.22, 7.73], [8.4, 10.14, 9.53], [8.99, 3.92, 6.08], [6.26, 10.88, 6.84], [5.94, 2.78, 7.06], [3.3, 6.17, 13.66], [5.25, 5.22, 3.97], [13.76, 7.94, 7.08], [1.09, 11.15, 9.66], [7.03, 8.75, 7.87], [5.53, 10.8, 13.0], [10.35, 9.07, 2.86], [2.26, 8.83, 6.24], [8.45, 0.34, 1.16], [12.03, 0.18, 3.72], [7.51, 7.22, 1.18], [0.05, 7.6, 0.89], [8.8, 1.76, 4.94], [8.4, 10.85, 0.6], [11.58, 12.9, 1.49], [9.75, 6.71, 0.24], [12.3, 9.18, 13.18], [3.75, 11.88, 4.3], [3.3, 8.46, 10.18]], "Se": [[0.11, 13.29, 0.61], [6.24, 0.5, 0.42], [11.63, 5.17, 9.59], [3.96, 7.09, 5.82], [8.51, 12.37, 2.66], [0.75, 10.04, 2.22], [7.61, 5.56, 2.94], [4.04, 6.09, 9.35], [3.14, 11.38, 12.75], [10.66, 13.26, 9.56], [3.56, 2.98, 6.82], [1.74, 13.58, 10.43], [13.56, 5.58, 12.72], [8.9, 2.36, 2.4], [6.01, 12.21, 10.88], [2.54, 5.68, 2.12], [1.78, 3.84, 10.1], [9.39, 2.42, 7.93], [8.41, 1.72, 11.03], [0.64, 5.43, 6.87], [11.06, 5.0, 5.9], [10.6, 9.07, 8.79], [11.47, 9.88, 4.8], [10.38, 8.06, 12.2], [13.29, 11.54, 7.68], [12.63, 11.08, 11.74], [5.89, 8.51, 11.65], [8.28, 8.03, 5.95], [8.52, 11.67, 7.4], [4.97, 2.75, 3.05], [7.56, 5.11, 9.88], [1.53, 2.06, 3.72], [4.79, 1.95, 10.66], [3.17, 13.33, 6.07], [3.63, 13.06, 2.26], [1.95, 8.03, 12.96], [4.21, 8.96, 2.29], [6.64, 0.96, 5.62], [13.31, 1.89, 7.61], [12.67, 3.4, 1.5], [12.56, 1.82, 11.66], [6.13, 4.21, 13.3], [10.0, 4.33, 13.29], [10.28, 0.13, 13.47], [11.19, 6.87, 2.18], [5.92, 10.93, 4.52], [0.64, 7.94, 9.56], [0.06, 12.67, 4.47], [2.37, 2.31, 13.58]]}}, "density": {"method": "The volume that VASP's r²SCAN+rVV10 gave after the learned potential's quench.", "known_error": "It was about 4% under the measured density in 32 chalcogenide glasses and films.", "g_per_cm3": 4.78}, "thermal_conductivity": {"method": "Calculated by the harmonic theory of Allen and Feldman, in r²SCAN+rVV10 without spin, by our plane-wave PAW DFT code. That relaxed the cell's atoms again at its volume, to 0.003 eV/Å, and found its force constants by perturbation theory, at 420 eV and Γ. They were interpolated to 4×4×4 wavevectors, with the long-ranged forces of the Born charges. A mode's diffusivity sums its couplings to the others by the heat flux, and we gave that sum's delta function a Gaussian's standard deviation of 0.47 meV, which is four spacings of the lower half of the modes. The modes have Bose–Einstein statistics, and the structure is frozen at every temperature. Anharmonicity, the long free paths of sound waves, any electrons' heat and a film's interfaces are left out.", "known_error": "It usually reads low, and it failed its check on changes. For about 35 chalcogenide glasses and films at room temperature, it gave a median of about 0.75 of the measured value, and 0.6 to 1.15 for eight in ten. Most bulk selenides read about 0.7, as did Ge₂Sb₂Te₅, the best-measured film, while one laboratory's films and two Te-rich glasses mostly read high. It followed the changes among bulk Ge–Ga–Se glasses, but among like tellurides it did worse than assuming none. Other temperatures are unchecked, and many such glasses soften or crystallise below 600 K.", "at_300_k_w_per_m_k": 0.217, "along_x_y_and_z_at_300_k_w_per_m_k": [0.231, 0.213, 0.207], "by_temperature_w_per_m_k": {"100 K": 0.186, "150 K": 0.203, "200 K": 0.211, "250 K": 0.215, "300 K": 0.217, "400 K": 0.219, "500 K": 0.22, "600 K": 0.221}}, "dielectric_response": {"method": "Perturbation theory in r²SCAN+rVV10 by our DFT code, on one shifted k-point, with the ions' part from the harmonic modes at Γ. One soft mode can dominate that part in a cell.", "known_error": "These weren't checked against measurements, and defect levels in a quenched cell's gap can inflate them. In 99 chalcogenide cells the electronic constant was a median 6% above that of a method in VASP, and the static one 9%. In this cell, the program warned that the k-points may be too few for this response.", "electronic_dielectric_constant": 9.28, "static_dielectric_constant": 15.7, "mean_born_charges_e": {"As": -0.69, "Ga": 2.54, "Ge": 1.8, "Se": -1.87}}, "run_times": ["r²SCAN+rVV10 relaxation, perturbation theory with a field and Allen–Feldman sums in our DFT code (100 atoms): 2,927 s on 16 vCPUs (AMD EPYC)."]}